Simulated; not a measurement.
{"formula": "Y3Ir2Ge4", "space_group": "C2/m", "property": "optical response and colour of a metal", "method": {"name": "r²SCAN", "program": "dft", "known_error": "In our tests on 21 metals, its reflectance near 633 nm missed the measured one by 4 percentage points in the median, but by 19 to 28 in copper, TiN and AuAl₂, and in an earlier test by 38 in VN."}, "notes": ["The spectrum is that of independent particles, without local fields or spin–orbit coupling. The free electrons' damping isn't calculated, but taken as 0.1 eV. The transitions between bands are smeared by 0.1 eV, and their lifetimes, which would smooth peaks and dips, are left out.", "A reflectance is a flat surface's at normal incidence, and the colour is that of its mirror reflection in daylight. They and ε are means over polarisations. The film is free-standing and has that mean ε, and the sunlight is AM1.5G. The sphere is far smaller than the wavelength, and a value for a range is a mean over photon energy.", "The lowest plasmon is taken as the first energy at which ε₁ rises through zero with an ε₂ under 2, or under 5 if that zero is sharp. The strongest peak of energy loss can lie far higher. Over 8 eV ε₁ often grazes zero, so the plasmon can be many eV wide, and another zero could have counted. Its energy hasn't been tested against measurement."], "structure": {"cell": {"a": 10.796, "b": 4.275, "c": 8.161, "beta": 109.05}, "sites": [["Y", "2a", 0, 0, 0], ["Y", "4i", 0.3763, 0, 0.3019], ["Ir", "4i", 0.3119, 0, 0.6332], ["Ge", "4i", 0.089, 0, 0.3983], ["Ge", "4i", 0.2906, 0, 0.9252]], "relaxed_in": "r²SCAN", "starting_structure": "a guess, made by putting other elements into a known structure and scaling its cell"}, "values": {"unscreened_plasma_energy_of_free_electrons_eV": 2.85, "least_unscreened_plasma_energy_over_polarisations_eV": 2.15, "polarisation_of_plasmon_and_onset": "in the direction in which the crystal conducts best", "lowest_plasmon_eV": 16.47, "interband_onset_eV": null, "reflectance_percent": {"450 nm": 45, "550 nm": 46, "633 nm": 46, "650 nm": 47}, "permittivity_at_633_nm": {"ε1": 4.4, "ε2": 16}, "interband_ε2": {"0.5 eV": 57, "0.75 eV": 36, "1 eV": 28, "1.25 eV": 24, "1.5 eV": 19, "2 eV": 16, "3 eV": 15, "5 eV": 9.2}, "colour_CIELAB": {"L*": 73, "a*": 0, "b*": 1, "C*": 1}, "sunlight_absorbed_by_an_opaque_piece_percent": 49, "daylight_through_a_10_nm_film_percent": 28, "width_of_hyperbolic_range_eV": 0.0, "absorption_of_a_small_sphere_in_water_um2_per_um3": {"400 to 700 nm": 14, "700 to 1350 nm": 6.0}, "mean_interband_ε2_from_800_to_2500_nm": 31}, "ground_state": {"method": "r²SCAN", "program": "dft", "energy_above_hull_meV_per_atom": 45, "magnetic_order": "none"}, "notes_on_the_results": {"notes": ["The free electrons' plasma energy is 2.85 eV (3.3 along b, 3.0 at 24° from a and 2.1 at 43° from c). The plasmon is given for light polarised in the direction in which the crystal conducts best. That polarisation's ε₁ first rises through zero at 0.96 eV, but with an ε₂ of 27 that is too damped to count as a plasmon. The lowest zero that is sharp, or has little loss, is the plasmon at 16.47 eV.", "For light polarised in the direction in which the crystal conducts best, the ε₂ of the transitions between bands is already over 1 at 0.3 eV, the lowest energy that is looked at, so no onset is given. A clear window, in which it stays under 1 just above the plasmon, is looked for only where the plasmon lies under 5 eV.", "At 633 nm, by axis, ε is 2.9 + 11i perpendicular to the bc plane, 4.0 + 19i along b and 6.3 + 19i along c. Depending on the polarisation, the reflectance runs from 40 to 50%, a contrast of 10 points.", "The absorption of a small sphere of it in water has no strong, clear peak between 0.5 and 5 eV, but rises to 48 μm² per μm³ by 5 eV. The sphere's plasmon needs ε₁ near −3.5 and a small ε₂.", "From 0.3 eV, the lowest energy that is looked at, to 1.79 eV, ε₁ is negative for one polarisation and positive for another, and that is the widest of several such stretches. But to count as hyperbolic it has to be larger in size than ε₂ in both, and no such range is 0.05 eV wide. Within that stretch it comes nearest at 0.38 eV, where ε is −22 + 68i along b and 17 + 51i at 38° from c."]}, "run_times": {"this_property": ["r²SCAN single point with independent-particle optics (9 atoms, 400 k-points, 200-point k-mesh for the optics, 140 bands, k·p interpolation between the k-points): 42 s on 16 vCPUs (AMD EPYC)."]}}